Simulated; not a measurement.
{"formula": "Sc3Te3Se", "space_group": "I4_132", "property": "band gap", "method": {"name": "HSE06, without phonons or spin–orbit coupling, but for the values that name the coupling", "program": "dft", "known_error": "In our tests HSE06 closed several narrow gaps, of up to 0.3 eV, and an optical one of 0.75 eV. A zero can also be false where the real crystal has a lower symmetry."}, "notes": ["The calculation keeps the crystal's symmetry, so it could miss a gap that needs orbitals or charges to order, or atoms to pair."], "values": {"band_gap_eV": 0.0, "band_gap_with_spin_orbit_eV": 0.0}, "structure": {"cell": {"a": 11.378}, "sites": [["Sc", "24g", 0.125, 0.1214, 0.3714], ["Te", "24h", 0.125, 0.3781, 0.8719], ["Se", "8a", 0.125, 0.125, 0.125]], "relaxed_in": "r²SCAN+rVV10", "starting_structure": "a calculated one from the Alexandria database"}, "ground_state": {"method": "r²SCAN+rVV10", "program": "dft", "energy_above_hull_meV_per_atom": 37, "band_gap_eV": 0.0, "band_gap_with_spin_orbit_eV": 0.0, "magnetic_order": "none"}, "notes_on_the_results": {"notes": ["When HSE06 is made self-consistent with spin–orbit coupling, there is still no gap."]}, "run_times": {"this_property": ["HSE06 single point with band energies (28 atoms, 3×3×3 k-mesh, bands at 5 k-points): 6.9 min on 32 vCPUs (AMD EPYC).", "r²SCAN+SOC single point with band energies (28 atoms, 32 k-points, with a search for the band edges over many further k-points): 43 s on 16 vCPUs (AMD EPYC).", "HSE06+SOC single point with band energies (28 atoms, 3×3×3 k-mesh, bands at 2 k-points): 12 min on 16 vCPUs (AMD EPYC).", "r²SCAN single point (28 atoms, 3×3×3 k-mesh): 28 s on 4 vCPUs (Intel Xeon Platinum 8375C).", "r²SCAN single point (28 atoms, 5×5×5 k-mesh): 11 s on 16 vCPUs (AMD EPYC).", "r²SCAN single point with band energies (28 atoms, 4×4×4 k-mesh, bands at 32 k-points): 24 s on 16 vCPUs (AMD EPYC).", "Together these used 7.3 vCPU-hours."]}}